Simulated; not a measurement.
{"material": "amorphous SiO₂/largely crystalline HfO₂ with an oxide layer of 50% Tb and 50% Zr", "family": "dipole layers between amorphous silica and largely crystalline hafnia", "design": {"dopant": "Zr", "codopant": "Tb", "share": 50}, "added_cations_1e14_per_cm2": {"Tb": 3.63, "Zr": 3.63}, "method": "Learned potentials made this structure. NEP89 quenched the two films, and PET-MAD relaxed them, and then, with every mass set to 25 u, melted the middle of the stack at 5000 K, held it at 3200 K for 4.5 ps, cooled it to 1400 K in 9 ps and then to 100 K, and relaxed it. r²SCAN in our DFT code at 500 eV (PAW, Γ point, dipole correction) then relaxed it for up to 12 steps, towards 0.12 eV/Å. Atoms tagged 0 stayed where the potentials put them, and those tagged 2 moved as one body. The undoped stacks' and crystalline oxides' values were calculated beforehand in our DFT code, with the same PAW files. A threshold shift is the vacuum step of a blank, which is the same stack with a layer of HfO₂, less this stack's. The learned potential is poor for open 4f shells, so it melted Y in place of Tb, and only the DFT relaxation tells the two apart. There Tb is trivalent, with its 4f electrons held in the core, so their levels are left out of the gap.", "check_against_measurements": "This method missed its check: for six elements, differences between mean shifts were 0.32 V off, where 0.25 was allowed and predicting no change gives 0.44. That supports a large change's direction, and not its size. The other quantities are unchecked. No measured shift was compared for Tb. No measured shift was compared for Zr.", "limits": "There is no silicon channel, gate metal or fixed charge, and the layer was put at the interface by hand. The potentials have no explicit long-range electrostatics. PET-MAD's energies favour large dipoles more than r²SCAN's do, so it probably exaggerates differences between layers. The slab's free faces can set its gap. The melt's height is fixed by an assumed volume for each oxide, which the added thickness mostly repeats.", "note": "This is one small glass. Its step scatters from glass to glass by 0.6 to 1.2 V, depending on the layer, so only the mean of many is a prediction. A state's shares are as our DFT code divides it among the atoms, and another division would give other shares.", "caution": "Some of these results are doubtful; see the notes after them.", "zero_of_the_shifts": "The blank only adds HfO₂ to HfO₂, which should shift nothing, yet its vacuum step lies 0.26 ± 0.05 V from that of the stack with no layer, for an unknown cause. So the zero of these shifts is unsure by about that much, and those from the blank were mostly more negative than the measured ones.", "threshold_shift_of_all_cells_V": {"mean": -0.348, "standard_error": 0.06, "cells": 125, "mean_from_the_stack_with_no_layer": -0.085}, "r2SCAN": {"vacuum_step_hafnia_less_silica_eV": -1.626, "slab_gap_eV": 4.417, "highest_filled_state_shares": {"Si": 0.02, "O": 0.96, "Hf": 0.01, "Zr": 0.0, "Tb": 0.01}, "lowest_empty_state_shares": {"Si": 0.0, "O": 0.39, "Hf": 0.61, "Zr": 0.0, "Tb": 0.0}, "threshold_shift_V": 0.221, "largest_force_left_eV_per_angstrom": 0.119, "dopants": {"Tb": {"effective_coordination_number": 4.82, "oxygen_bond_angstrom": 2.228, "share_of_its_oxygens_on_Si": 0.38, "share_of_its_oxygens_on_Hf": 0.62}, "Zr": {"effective_coordination_number": 4.69, "oxygen_bond_angstrom": 2.047, "share_of_its_oxygens_on_Si": 0.26, "share_of_its_oxygens_on_Hf": 0.74}}, "Si_O_Si_bridges": 40, "oxygens_on_one_Si": 16, "O_O_bonds": 0}, "structure_from_the_learned_potentials": {"cell_angstrom": [10.5, 10.5, 29.0], "elements": "Si O Si O O Si Si O Si O O O O Si O Si O O O O Si O Si O O Si Si Si O O O O Si O O Si O O O Si O O O Si O Si O O O O O O O Si Si O O O O O O O Si Si Si O Si O O Si O O O Hf O O O Hf Hf O Hf O O O O O O O O O O Hf O O O Hf O O O Hf O O O O O Hf O O O Hf O Hf O Hf Hf O Hf O O O O O Hf Hf O Hf Hf O O O Hf O Hf Hf O O Hf O O O Hf O Hf Hf O O O Zr O Zr O O O O Tb Zr Tb O O O Tb O Tb O O Zr", "tags": "0000110001101111111110100001111010101101010011010100110011100000000011001221112122121221222111111121221122212212212212111222111122122112212221111111111111111111111111", "positions_angstrom": [[4.75, 7.036, 8.599], [2.42, 5.132, 5.853], [0.911, 1.338, 6.118], [9.968, 1.146, 5.349], [2.72, 0.809, 13.485], [7.376, 5.682, 9.312], [4.015, 5.354, 6.231], [6.361, 6.863, 8.809], [9.177, 10.267, 5.782], [10.204, 8.301, 9.648], [4.425, 1.677, 11.637], [8.077, 5.046, 7.952], [4.326, 7.873, 9.944], [2.84, 10.178, 14.687], [6.691, 2.354, 12.631], [3.007, 0.894, 11.876], [2.779, 4.834, 10.477], [1.682, 9.079, 14.372], [4.458, 0.175, 9.144], [2.184, 8.854, 9.125], [1.563, 4.647, 9.387], [4.184, 5.686, 7.84], [3.603, 9.375, 9.769], [8.884, 2.545, 8.064], [4.571, 6.675, 5.443], [6.017, 2.934, 6.206], [1.333, 4.062, 6.447], [6.017, 1.27, 11.596], [3.169, 9.91, 11.262], [7.258, 8.137, 13.577], [2.489, 0.561, 16.046], [9.097, 10.41, 7.422], [9.279, 7.671, 10.811], [2.568, 8.235, 5.462], [2.001, 6.204, 14.966], [8.727, 3.839, 7.09], [9.884, 2.567, 12.153], [6.567, 1.393, 10.026], [7.56, 3.459, 6.001], [3.375, 3.99, 17.519], [10.188, 4.301, 6.453], [8.647, 10.367, 13.365], [1.618, 2.688, 5.612], [0.97, 7.788, 8.815], [1.14, 6.187, 9.049], [0.259, 2.221, 10.827], [4.386, 8.223, 7.539], [6.557, 4.709, 10.292], [6.209, 0.022, 7.458], [9.946, 1.118, 9.916], [0.701, 8.116, 7.28], [10.209, 9.089, 5.261], [0.427, 3.698, 10.094], [2.684, 5.416, 12.018], [6.171, 10.5, 5.828], [0.667, 1.459, 7.718], [8.574, 6.345, 10.2], [3.879, 4.816, 12.938], [1.217, 4.993, 12.597], [5.818, 1.536, 5.366], [7.659, 10.104, 5.252], [1.819, 3.884, 7.968], [4.148, 8.184, 5.916], [5.887, 1.155, 8.567], [1.2, 8.951, 5.976], [4.926, 4.071, 5.813], [9.696, 1.158, 8.308], [5.078, 9.391, 5.326], [8.188, 8.8, 11.188], [7.634, 9.365, 12.6], [1.77, 10.483, 5.988], [5.759, 2.565, 7.776], [1.892, 3.9, 16.842], [4.225, 2.415, 23.324], [0.224, 9.419, 21.736], [6.874, 2.323, 18.016], [9.435, 7.72, 19.881], [5.339, 9.45, 19.64], [6.891, 7.665, 22.221], [4.158, 0.624, 19.775], [4.227, 5.914, 23.323], [3.082, 0.666, 23.746], [4.14, 7.267, 16.517], [5.524, 7.664, 23.693], [9.217, 1.352, 16.284], [0.227, 5.917, 21.735], [5.475, 9.418, 21.737], [6.701, 9.389, 18.145], [0.272, 4.165, 23.69], [8.001, 2.415, 21.932], [8.003, 5.915, 21.93], [1.087, 7.368, 13.544], [6.67, 7.678, 20.079], [1.119, 1.77, 17.971], [9.362, 3.519, 18.683], [5.311, 5.965, 19.653], [6.302, 4.113, 20.012], [9.403, 0.745, 19.414], [8.331, 4.165, 23.743], [0.259, 6.086, 19.578], [5.472, 2.416, 21.737], [3.083, 7.666, 23.745], [3.844, 2.57, 18.243], [1.481, 7.656, 20.088], [0.222, 2.414, 21.733], [9.476, 2.414, 23.32], [3.08, 4.166, 23.748], [5.844, 5.879, 14.264], [5.522, 4.164, 23.693], [9.479, 9.414, 23.324], [6.663, 0.627, 20.084], [9.476, 5.914, 23.32], [0.275, 0.666, 23.692], [7.746, 6.5, 14.663], [1.64, 4.165, 22.22], [2.753, 9.416, 21.933], [2.726, 0.584, 18.29], [5.475, 5.915, 21.736], [4.163, 7.696, 19.615], [10.328, 3.622, 14.789], [1.136, 4.219, 20.079], [8.333, 0.667, 23.748], [4.227, 9.416, 23.322], [6.89, 0.665, 22.222], [1.336, 6.428, 17.865], [0.052, 9.444, 19.53], [8.002, 7.648, 18.373], [4.322, 9.555, 14.817], [2.75, 2.416, 21.935], [2.754, 5.914, 21.933], [5.522, 2.224, 19.571], [5.523, 0.667, 23.695], [1.639, 0.665, 22.218], [2.851, 7.707, 18.092], [9.237, 9.257, 17.875], [8.002, 9.416, 21.939], [1.642, 7.665, 22.219], [1.463, 0.604, 20.1], [8.333, 7.662, 23.747], [0.274, 7.667, 23.691], [6.889, 4.165, 22.219], [9.868, 6.532, 14.585], [8.115, 0.529, 17.751], [0.178, 2.392, 19.614], [10.181, 7.294, 12.084], [9.268, 5.993, 18.053], [4.195, 9.56, 17.768], [9.909, 4.373, 13.024], [6.314, 10.296, 12.206], [5.659, 9.057, 16.228], [3.735, 5.167, 18.635], [2.622, 7.014, 12.283], [1.75, 1.684, 11.209], [6.808, 0.218, 15.956], [0.819, 2.022, 15.897], [4.015, 5.801, 15.046], [6.066, 4.499, 12.334], [1.617, 9.345, 18.154], [8.093, 4.778, 15.986], [8.05, 5.078, 13.086], [0.23, 5.395, 16.237], [6.629, 5.973, 18.194], [7.874, 1.396, 14.468], [4.359, 4.286, 16.248], [7.245, 7.68, 16.295], [7.745, 4.288, 17.821]]}, "structure_after_r2SCAN": {"cell_angstrom": [10.5, 10.5, 29.0], "elements": "Si O Si O O Si Si O Si O O O O Si O Si O O O O Si O Si O O Si Si Si O O O O Si O O Si O O O Si O O O Si O Si O O O O O O O Si Si O O O O O O O Si Si Si O Si O O Si O O O Hf O O O Hf Hf O Hf O O O O O O O O O O Hf O O O Hf O O O Hf O O O O O Hf O O O Hf O Hf O Hf Hf O Hf O O O O O Hf Hf O Hf Hf O O O Hf O Hf Hf O O Hf O O O Hf O Hf Hf O O O Zr O Zr O O O O Tb Zr Tb O O O Tb O Tb O O Zr", "tags": "0000110001101111111110100001111010101101010011010100110011100000000011001221112122121221222111111121221122212212212212111222111122122112212221111111111111111111111111", "positions_angstrom": [[4.75, 7.036, 8.599], [2.42, 5.132, 5.853], [0.911, 1.338, 6.118], [9.968, 1.146, 5.349], [2.695, 0.782, 13.424], [7.367, 5.67, 9.29], [4.015, 5.354, 6.231], [6.361, 6.863, 8.809], [9.177, 10.267, 5.782], [10.155, 8.308, 9.567], [4.419, 1.683, 11.591], [8.077, 5.046, 7.952], [4.322, 7.868, 9.94], [2.899, 10.036, 14.513], [6.696, 2.26, 12.567], [2.997, 0.895, 11.816], [2.787, 4.764, 10.408], [1.701, 8.984, 14.213], [4.455, 0.178, 9.14], [2.178, 8.845, 9.135], [1.528, 4.632, 9.369], [4.184, 5.686, 7.84], [3.608, 9.368, 9.752], [8.884, 2.545, 8.064], [4.571, 6.675, 5.443], [6.017, 2.934, 6.206], [1.333, 4.062, 6.447], [5.992, 1.196, 11.548], [3.169, 9.905, 11.241], [7.204, 8.07, 13.478], [2.61, 0.364, 15.9], [9.097, 10.41, 7.422], [9.221, 7.687, 10.718], [2.568, 8.235, 5.462], [1.98, 6.106, 14.818], [8.727, 3.839, 7.09], [9.871, 2.474, 12.12], [6.586, 1.365, 10.011], [7.56, 3.459, 6.001], [3.496, 3.738, 17.225], [10.188, 4.301, 6.453], [8.613, 10.28, 13.166], [1.618, 2.688, 5.612], [0.97, 7.788, 8.815], [1.125, 6.187, 9.077], [0.246, 2.187, 10.793], [4.386, 8.223, 7.539], [6.51, 4.662, 10.192], [6.209, 0.022, 7.458], [9.943, 1.075, 9.904], [0.701, 8.116, 7.28], [10.209, 9.089, 5.261], [0.39, 3.675, 10.071], [2.638, 5.348, 11.928], [6.171, 10.5, 5.828], [0.667, 1.459, 7.718], [8.578, 6.295, 10.19], [3.742, 4.635, 12.871], [1.105, 5.062, 12.412], [5.818, 1.536, 5.366], [7.659, 10.104, 5.252], [1.819, 3.884, 7.968], [4.148, 8.184, 5.916], [5.887, 1.155, 8.567], [1.2, 8.951, 5.976], [4.926, 4.071, 5.813], [9.696, 1.158, 8.308], [5.078, 9.391, 5.326], [8.036, 8.736, 11.034], [7.549, 9.288, 12.474], [1.77, 10.483, 5.988], [5.759, 2.565, 7.776], [2.04, 3.689, 16.487], [4.225, 2.181, 23.049], [0.225, 9.185, 21.461], [6.932, 2.089, 17.753], [9.466, 7.493, 19.622], [5.374, 9.225, 19.362], [6.891, 7.431, 21.946], [4.201, 0.403, 19.541], [4.228, 5.68, 23.048], [3.082, 0.432, 23.471], [4.179, 7.088, 16.291], [5.524, 7.429, 23.418], [9.326, 1.127, 16.077], [0.227, 5.683, 21.46], [5.475, 9.184, 21.462], [6.754, 9.169, 17.884], [0.272, 3.931, 23.415], [8.001, 2.181, 21.657], [8.003, 5.681, 21.655], [1.072, 7.28, 13.387], [6.693, 7.454, 19.816], [1.216, 1.617, 17.712], [9.437, 3.275, 18.302], [5.343, 5.73, 19.379], [6.358, 3.879, 19.739], [9.446, 0.522, 19.145], [8.331, 3.931, 23.468], [0.288, 5.865, 19.315], [5.472, 2.182, 21.462], [3.083, 7.432, 23.47], [3.934, 2.314, 17.942], [1.501, 7.444, 19.826], [0.222, 2.18, 21.458], [9.477, 2.18, 23.045], [3.081, 3.932, 23.473], [5.777, 5.809, 14.015], [5.523, 3.93, 23.418], [9.48, 9.18, 23.049], [6.702, 0.396, 19.812], [9.476, 5.68, 23.046], [0.275, 0.432, 23.418], [7.698, 6.343, 14.436], [1.64, 3.931, 21.945], [2.753, 9.182, 21.658], [2.782, 0.378, 18.053], [5.476, 5.681, 21.461], [4.199, 7.462, 19.33], [10.337, 3.451, 14.614], [1.148, 3.996, 19.812], [8.334, 0.433, 23.473], [4.227, 9.181, 23.047], [6.89, 0.431, 21.947], [1.412, 6.18, 17.65], [0.088, 9.22, 19.262], [8.03, 7.422, 18.128], [4.369, 9.395, 14.554], [2.75, 2.182, 21.66], [2.754, 5.68, 21.658], [5.574, 1.99, 19.298], [5.523, 0.433, 23.42], [1.64, 0.43, 21.943], [2.876, 7.52, 17.836], [9.286, 9.021, 17.614], [8.002, 9.182, 21.664], [1.642, 7.431, 21.944], [1.48, 0.377, 19.829], [8.333, 7.428, 23.472], [0.274, 7.432, 23.416], [6.889, 3.931, 21.944], [9.838, 6.264, 14.34], [8.176, 0.294, 17.493], [0.207, 2.176, 19.319], [10.139, 7.46, 12.014], [9.295, 5.761, 17.789], [4.254, 9.364, 17.519], [9.846, 4.322, 12.918], [6.211, 10.208, 12.127], [5.725, 8.882, 15.953], [3.807, 4.877, 18.384], [2.667, 6.944, 12.202], [1.758, 1.696, 11.15], [6.877, 0.035, 15.713], [0.915, 1.809, 15.612], [3.989, 5.618, 14.869], [5.956, 4.347, 12.197], [1.647, 9.137, 17.888], [7.992, 4.538, 15.694], [7.973, 4.953, 12.862], [0.282, 5.172, 16.033], [6.669, 5.75, 17.94], [7.961, 1.355, 14.308], [4.523, 4.084, 16.003], [7.281, 7.468, 16.089], [7.758, 4.053, 17.542]]}, "notes_on_the_results": {"known_limit": "Where our DFT code holds a lanthanide's 4f shell in the core, it uses pslibrary's PAW files with an added f projector. That projector was set by agreement with VASP, so a repeat in VASP isn't wholly independent. "}, "run_times": ["melt and quench of 2 cells with the learned potential PET-MAD, 64 runs (166 atoms): 2,493 to 5,575 s each on 4 vCPUs (AMD EPYC, Intel Xeon).", "r²SCAN relaxation in our DFT code, 127 runs (166 atoms): 112 to 939 s each on 16 vCPUs (AMD EPYC, Intel Xeon).", "HSE06 single point in our DFT code, 4 runs (166 atoms): 434 to 899 s each on 16 vCPUs (AMD EPYC, Intel Xeon)."]}